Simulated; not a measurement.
{"formula": "AgGeF5", "space_group": "C2/c", "property": "relaxed structure and formation energy", "method": {"name": "r²SCAN", "program": "dft", "known_error": "On oxides and halides in our tests, it missed measured formation enthalpies by 0.07 eV per atom and volumes by 1% on average. Its competing phases and elements may have used any of our builds. Put on one zero, their energies agreed within 0.13 meV per atom in nine of ten, but about one magnetic run in fifty ended in another state."}, "notes": ["The hull is built from a list of measured and predicted phases of these elements, in the same method. Most of those were relaxed by a learned potential and then loosely by DFT, which in a few left the potential's cell as it was.", "In our tests the cohesive energies of 22 transition metals missed by 0.4 eV per atom on average, and a compound carries its elements' errors in proportion.", "A label such as F1 counts that element's sites, in the structure's order.", "The formation energy is relative to fcc Ag, diamond Ge and F₂ molecules.", "r²SCAN puts Cu's and Ag's filled d levels too high, so such a compound's gap is typically 1 to 2 eV too narrow, and can close."], "values": {"formation_energy_eV_per_atom": -2.233, "energy_above_hull_meV_per_atom": 18, "cohesive_energy_eV_per_atom": 3.82, "band_gap_eV": 2.57, "gap_is_direct": false, "least_direct_gap_eV": 2.6, "density_g_per_cm3": 4.61, "volume_Å3_per_atom": 14.17, "magnetic_order": "none", "dimensions_of_bonding": 3, "is_polar": false, "nearest_neighbours_Å": {"Ge–F": 1.76, "Ag–F": 2.38}, "neighbours": {"Ag": "7 F at 2.38 to 2.81 Å", "Ge": "6 F (2 at 1.76, 2 at 1.78 and 2 at 1.90 Å) [GeF₆ octahedron]", "F1": "2 Ge at 1.90 Å (160° apart) and 1 Ag at 2.81 Å", "F2": "1 Ge at 1.78 Å and 2 Ag at 2.45 and 2.61 Å", "F3": "1 Ge at 1.76 Å and 1 Ag at 2.38 Å (Ge–F–Ag 154°)"}, "shortest_distances_of_other_pairs_Å": {"Ag–Ge": 3.66, "Ge–Ge": 3.75, "Ag–Ag": 3.76}, "lowest_mixture_of_other_formulas": [{"formula": "Ag2GeF6", "space_group": "P2_1/c", "share_of_atoms": 0.643, "formation_energy_eV_per_atom": -2.054, "structure_is_from": "Alexandria"}, {"formula": "GeF4", "space_group": "Cmce", "share_of_atoms": 0.357, "formation_energy_eV_per_atom": -2.532, "structure_is_from": "our own calculations"}], "energy_above_that_mixture_meV_per_atom": -8}, "structure": {"cell": {"a": 8.733, "b": 6.578, "c": 7.497, "beta": 112.84}, "sites": [["Ag", "4e", 0, 0.478, 0.25], ["Ge", "4a", 0, 0, 0], ["F", "4e", 0, 0.0503, 0.25], ["F", "8f", 0.0639, 0.2563, -0.0023], ["F", "8f", 0.2082, 0.079, 0.6064]], "relaxed_in": "r²SCAN", "before_relaxation": {"source": "a calculated one from the Open Quantum Materials Database", "space_group": "C2/c", "cell": {"a": 8.353, "b": 6.106, "c": 7.499, "beta": 113.95}, "sites": [["Ag", "4e", 0, 0.4912, 0.25], ["Ge", "4a", 0, 0, 0], ["F", "4e", 0, 0.0577, 0.25], ["F", "8f", 0.1004, 0.2622, 0.0158], ["F", "8f", 0.2065, 0.1283, 0.6171]]}}, "notes_on_the_results": {"notes": ["DFT reaches this structure both by itself and after a learned potential has taken the relaxation's first steps. No distortion of lower symmetry was looked for, except any that an order of spins or orbitals brings, so the crystal may be unstable against one.", "Through its 7 F, Ag shares edges with 2 Ag and 2 Ge, and corners with 4 Ge. Through its 6 F, Ge shares edges with 2 Ag, and corners with 4 Ag and 2 Ge (Ge–F–Ge 160°).", "The crystal lies 18 meV per atom above another structure of this formula, one from Alexandria in space group C2/c too but with its atoms arranged differently. That structure has a formation energy of −2.251 eV per atom and 14.9 Å³ per atom, and is listed with 14 atoms in its primitive cell. On its own mesh of k-points, that structure's gap is 2.8 eV in r²SCAN.", "The GeF₄ in the mixture lies 4 meV per atom below a measured form, which is in space group I-43m (COD 1530188).", "No moments survive from a start with parallel spins.", "The band gap is indirect, from the zone-boundary point k = (0.5, 0.5, 0) to Γ. The least direct gap lies at Γ. Here k is in the reciprocal axes of the conventional cell."]}, "run_times": {"relaxation_and_ground_state": ["The learned potential PET-MAD, first guess at the structure, which DFT may not use (14 atoms): 11 s on 4 vCPUs (AMD EPYC).", "r²SCAN single point, 3 runs (14 atoms): from 11 s (63 k-points, spin-polarised) to 17 s (196 k-points) on 4 vCPUs (AMD EPYC), summing to 40 s.", "r²SCAN relaxation, 3 runs (14 atoms): from 8 s (36 k-points, 2 steps) to 18 s (45 k-points, 8 steps) on 4 vCPUs (AMD EPYC), summing to 43 s.", "r²SCAN single point with band energies (14 atoms, 48 k-points, bands at 104 k-points): 8 s on 16 vCPUs (AMD EPYC).", "r²SCAN single point with band energies (14 atoms, 48 k-points, bands at 32 k-points): 10 s on 4 vCPUs (AMD EPYC).", "Together these used 9.1 vCPU-minutes."]}}